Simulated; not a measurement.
{"property": "capture of carriers at a defect's level", "host": "wurtzite ZnO", "formula": "ZnO", "space_group": "P6_3mc", "defect": "Os on a site of Zn", "symbol": "Os_Zn", "level": "(+3/+2)", "series": ["Capture at the levels of Os_Zn in wurtzite ZnO", "Capture at the (+3/+2) level of Os_Zn in wurtzite ZnO, alone and with a neighbouring defect", "Capture at the (+3/+2) level of defects on a site of Zn in wurtzite ZnO", "Capture at the (+3/+2) level of Os on a cation's site, in several hosts"], "method": "Every value is calculated by DFT, and not measured, in our plane-wave PAW DFT code. Each is under its method's name: the screened hybrid HSE06; DD-r²SCAN, which is r²SCAN with a share of 1/ε∞ = 0.229 of unscreened exact exchange; the middle-range hybrid HISS; or plain r²SCAN, whose gap is too narrow. The cell has 140 sites, on r²SCAN's lattice, with one mean-value k-point and smooth cutoffs centred on 510 eV (HSE06 and HISS) and 540 eV (DD-r²SCAN and r²SCAN). Each charge's start came from a search of many sites, shapes and spins in r²SCAN and HSE06. HSE06 relaxed those starts. To find two states that a downhill path joins, one charge's structure is then given the other charge and relaxed. Each method relaxed both states at those spins, and followed each along the line through the minima, with closed shells kept unpolarised. Lower electronic states were searched for at both minima's structures, and not at the other points. The points take a looser SCF tolerance than the default, which moved a test's energy by under 0.2 meV. Where the carrier leaves its orbital on the defect, the difference of the two curves is extended as a straight line. Levels have Kumagai and Oba's correction (Phys. Rev. B 89, 195205), and count from that method's own band edges. The ions beyond the cell are added, as a second vibration that a point charge displaces, to the relaxation energies, Huang–Rhys factors, light, barriers and cross-sections. Cross-sections follow Alkauskas, Yan and Van de Walle (Phys. Rev. B 90, 075202), on each method's anharmonic curves. All take HSE06's electron–phonon coupling with the bands within 26 meV of the edge, uncorrected for the cell's charge, and a point charge's Sommerfeld factor at HSE06's harmonic mean mass. That analysis is by our own code. There is no spin–orbit coupling, dispersion term, vibrational entropy or narrowing of the gap by vibrations.", "lab_check": {"result": "This kind missed most of the marks that were set before it was compared with measurements. Only its levels passed. The figures are HSE06's, mostly for Si, Ge and GaN, and no gate oxide or silicon nitride was checked.", "levels": "Passed in HSE06 and DD-r²SCAN, and missed in the other two. 55 of 57 were found, and missed by 0.13 eV on average (10% of the gap), and by up to 0.67. DD-r²SCAN's missed by 0.13, HISS's by 0.18 and r²SCAN's by 0.28. Differences within a host missed by 0.14 eV, which is 90% of their mean size, though those over 0.2 eV had the right sign in 93% of pairs. The only three in oxides (Ga₂O₃ and ZnO) were all about 0.4 eV too shallow (34 to 71% of their depth). HSE06's gaps of GaN and AlN are 8% too narrow, and the other hybrids' 5 to 16% too wide. Oxides' gaps may be further off.", "relaxation_energies": "Missed. 20 were too large by 0.17 eV on average (53% of the measured mean), as an offset and not a factor, and the other hybrids' were larger still. In GaN about 0.07 eV of that comes from how the measured ones are defined. Changes within a host were good to 28%, and those over 0.1 eV had the right sign in 96% of pairs. Ten phonon energies were 37% too low, largely as they leave out the ions beyond the cell.", "light": "Missed. All 16 energies were too low, by 0.45 eV on average (17%; DD-r²SCAN's missed by 12% and HISS's by 11%) and by up to 1.3 in ZnO, though changes over 0.2 eV within a host all had the right sign. Ten widths in GaN were within 11% on average, but their order was unreliable.", "cross_sections": "Missed badly. 30 of 44 got a value. The 16 that release under three times their relaxation energy were off by a median factor of 10, and by up to 10⁵. The other 14 were off by a median factor of about 6,000, and by up to 10¹⁰ or more, nearly all too low, as were all 7 at attractive centres.", "barriers": "Missed. The cross-sections' own had a value for only 11, which missed by 0.02 eV on average, or as much as their size. Of the 16 classical barriers on the curves, 8 were under 0.1 eV, and the rest were 0.12 to 2.3 eV. So a high barrier or a small cross-section here doesn't show that the real capture is slow."}, "known_error": "A random sample, of 69 levels of 25 defects, was repeated in HSE06 in a cell about twice as large, at one k-point. In gaps over 2 eV the levels moved by 0.3% of the gap on average, the relaxation energies by 1.5% of their mean and the barriers by 5% of theirs. In narrower gaps those were 1.3%, 7% and 27%, the last mostly in a few cases. Cross-sections typically moved under twofold, but at worst by over 10⁵ (in Ge). By the later, fuller set of those repeats, about one in nine distances between the minima, and one in seven Huang–Rhys factors, moved by 10% or more. Searching 26 crossings in all coordinates changed their barriers by about 20% of their mean, and lowered 5 by over 0.1 eV. In a small cell, VASP's HSE06 repeated 172 sums of the two relaxation energies to 0.3% of their mean in the wider gaps, and to 0.5% in the narrower. In one more it ended in another electronic state, and was 55% higher. A barrier that rests on an extended curve is rough. Searching 47 defects again, with three times the random moves, found a state that was over 0.1 eV lower at 5 of their 154 stable charges (3%), all in oxides.", "definitions": "Q is the mass-weighted distance along the straight line from the higher charge's minimum (x = 0) to the lower's (x = 1). A charge's relaxation energy is its energy at the other's structure above its own minimum. Its phonon energy is from the cell's curvature along Q about that minimum, and its Huang–Rhys factor counts the phonons in its relaxation. A barrier on the curves is the least classical energy at which the two states meet, with the carrier at its band's edge. Tunnelling or a crossing off the line can make a real activation energy far lower, and a repulsive centre's field adds to it. Marcus's is (released − λ)²/4λ, for the mean relaxation energy λ, where the two are within twofold. A capture is inverted if it releases more than the final charge's relaxation energy. Light's energies are vertical ones, between the level and that band's edge. They're given where they lie in the gap and both charges keep the carrier on the defect, and don't show that it glows. A width is at half height, for a Gaussian. It takes one vibration along the line for all those in the cell, and so is narrower than they would give wherever soft and stiff ones both take part. A cross-section is for direct capture by many phonons alone, into one final structure, and is the coefficient over √(3kT/m), with the density-of-states mass. It leaves out capture through excited or hydrogen-like states, other vibrations, Auger capture and light, so a real one can be far larger. The carrier is taken to be in its band, though many oxides trap holes by themselves. A host's atom between the sites, with an empty site beside it, has sometimes just swung aside by about 1 Å, with its bonds whole. A small v is a vacancy.", "notes_with_values_in_HSE06_unless_they_name_another_method": ["Some of these results are doubtful; see the notes after them."], "band_gap_eV": {"HSE06": 2.54, "DD-r²SCAN": 3.35, "HISS": 3.46, "r²SCAN": 1.26}, "level_above_valence_band_eV": {"HSE06": 0.98, "DD-r²SCAN": 1.38, "HISS": 1.3, "r²SCAN": 0.28}, "distance_between_the_minima_u½Å": {"HSE06": 2.35, "DD-r²SCAN": 2.38, "HISS": 2.36, "r²SCAN": 2.26}, "longest_move_of_an_atom_Å": {"HSE06": 0.14, "DD-r²SCAN": 0.14, "HISS": 0.14, "r²SCAN": 0.13}, "part_of_each_relaxation_energy_from_ions_beyond_the_cell_eV": 0.21, "states": [{"charge": 3, "net_spin_μB": 1, "structure_in_HSE06": "One Os lies 0.34 Å from a 4-fold site of Zn, with 5 O at 1.79 to 2.07 Å. Of the host's other atoms, these have drawn apart: Zn–O from 1.98 to 3.30 Å.", "relaxation_energy_eV": {"HSE06": 0.83, "DD-r²SCAN": 0.86, "HISS": 0.92, "r²SCAN": 0.69}, "phonon_energy_meV": {"HSE06": 31, "DD-r²SCAN": 32, "HISS": 33, "r²SCAN": 29}, "Huang_Rhys_factor": {"HSE06": 23.0, "DD-r²SCAN": 24.0, "HISS": 24.0, "r²SCAN": 20.0}}, {"charge": 2, "net_spin_μB": 0, "structure_in_HSE06": "One Os lies 0.35 Å from a 4-fold site of Zn, with 5 O at 1.89 to 2.12 Å. Of the host's other atoms, these have drawn apart: Zn–O from 1.98 to 3.17 Å.", "relaxation_energy_eV": {"HSE06": 0.88, "DD-r²SCAN": 0.92, "HISS": 0.98, "r²SCAN": 0.73}, "phonon_energy_meV": {"HSE06": 32, "DD-r²SCAN": 33, "HISS": 35, "r²SCAN": 30}, "Huang_Rhys_factor": {"HSE06": 24.0, "DD-r²SCAN": 24.0, "HISS": 25.0, "r²SCAN": 20.0}}], "electron_capture": {"reaction": "Os_Zn(+3) + e⁻ → Os_Zn(+2)", "centre": "attractive", "energy_released_eV": {"HSE06": 1.56, "DD-r²SCAN": 1.97, "HISS": 2.16, "r²SCAN": 0.98}, "barrier_rests_on_an_extended_curve_in": "DD-r²SCAN and r²SCAN", "barrier_on_the_curves_eV": {"r²SCAN": 0.02}, "Marcus's_barrier_eV": {"HSE06": 0.15, "DD-r²SCAN": 0.33, "HISS": 0.38, "r²SCAN": 0.03}, "emitted_light_eV": {"HSE06": 0.68, "DD-r²SCAN": 1.06, "HISS": 1.18, "r²SCAN": 0.25}, "its_width_at_0_K_eV": {"HSE06": 0.45, "DD-r²SCAN": 0.46, "HISS": 0.48}, "absorbed_light_that_frees_the_carrier_eV": {"HSE06": 2.39, "DD-r²SCAN": 2.84, "HISS": 3.08}, "doubts_on_the_cross_section": "The coupling is that of one of several orbitals of nearly the same energy, so the carrier's own may differ. With the coupling at Os_Zn(+3) instead, HSE06 gives 2.5e-14 cm². An attractive centre often captures much faster through its hydrogen-like states.", "direct_multiphonon_cross_section_at_300_K_cm²": {"HSE06": 1.2e-16, "DD-r²SCAN": 1.8e-18, "HISS": 5.2e-19, "r²SCAN": 2.2e-15}, "its_range_among_the_hybrids_in_decades": 2.4, "in_HSE06": {"coupling_eV_per_u½Å": 0.0046, "coupling_taken_at": "Os_Zn(+2)", "Sommerfeld_factor_at_300_K": 27.0, "coefficient_at_300_K_cm³_per_s": 2.8e-09, "cross_section_cm²": {"150 K": 8.5e-17, "450 K": 1.8e-16}, "its_activation_energy_near_300_K_eV": 0.02}}, "hole_capture": {"reaction": "Os_Zn(+2) + h⁺ → Os_Zn(+3)", "centre": "repulsive", "energy_released_eV": {"HSE06": 0.98, "DD-r²SCAN": 1.38, "HISS": 1.3, "r²SCAN": 0.28}, "barrier_rests_on_an_extended_curve_in": "HSE06, DD-r²SCAN and HISS", "barrier_on_the_curves_eV": {"HSE06": 0.01, "DD-r²SCAN": 0.08, "HISS": 0.04, "r²SCAN": 0.07}, "Marcus's_barrier_eV": {"HSE06": 0.01, "DD-r²SCAN": 0.07, "HISS": 0.03, "r²SCAN": 0.06}, "emitted_light_eV": {"HSE06": 0.16, "DD-r²SCAN": 0.51, "HISS": 0.38}, "absorbed_light_that_frees_the_carrier_eV": {"HSE06": 1.86, "DD-r²SCAN": 2.29, "HISS": 2.28, "r²SCAN": 1.01}, "doubts_on_the_cross_section": "The coupling along the line is very weak, as it is where symmetry forbids it, so other vibrations, or a band just past the edge, may carry the capture. The coupling is that of one of several orbitals of nearly the same energy, so the carrier's own may differ. A point charge overstates the repulsion of so heavy or weakly screened a carrier.", "direct_multiphonon_cross_section_at_300_K_cm²": {"HSE06": 2.4e-22, "DD-r²SCAN": 3.4e-23, "HISS": 9.3e-23, "r²SCAN": 1.6e-23}, "its_range_among_the_hybrids_in_decades": 0.8, "in_HSE06": {"coupling_eV_per_u½Å": 0.0015, "coupling_taken_at": "Os_Zn(+3)", "Sommerfeld_factor_at_300_K": 7.1e-06, "coefficient_at_300_K_cm³_per_s": 2.1e-15, "cross_section_cm²": {"150 K": 6.6e-24, "450 K": 1.2e-21}, "its_activation_energy_near_300_K_eV": 0.11}}, "agreement_between_methods": {"the_level_lies": {"in the gap's lower half": "HSE06, DD-r²SCAN, HISS and r²SCAN"}, "the_lower_barrier_on_the_curves_is": {"the hole's": "HSE06, DD-r²SCAN and HISS", "neither, within 0.05 eV or both too high": "r²SCAN"}, "the_electron's_capture_is": {"inverted": "HSE06, DD-r²SCAN, HISS and r²SCAN"}, "the_hole's_capture_is": {"inverted": "HSE06, DD-r²SCAN and HISS", "not inverted": "r²SCAN"}, "range_of_λ_among_the_hybrids_as_percent_of_its_mean": 11}, "atoms_in_HSE06": {"orbital_that_takes_the_carrier": "By Löwdin's projections at x = 0.5 and one k-point, which can make like atoms differ, it has 67% on Os1 (mostly d), 11% on O1 (mostly p) and 5% on O4 (mostly p), and 0% on the half of the atoms that is furthest from the defect.", "bonds_and_near_distances_that_change_most_Å_from_+3_to_+2": ["O1–Zn1 2.350 → 2.113", "O1–Os1 1.789 → 1.889", "Zn3–O1 2.162 → 2.066", "O1–Zn4 2.162 → 2.069", "O4–Os1 2.026 → 2.111", "Zn2–O2 2.137 → 2.066"], "columns": "atom | place at x = 0, in Å from the defect's middle | move to x = 1, in Å | moments at x = 0 and 1, in μB | Bader charges likewise", "nearest_atoms": ["Os1 | 0.00 0.00 0.00 | -0.05 -0.03 -0.01 | 0.70 0.00 | 2.25 1.89", "O1 | 1.54 0.90 -0.12 | 0.03 0.01 -0.10 | 0.13 0.00 | -1.07 -1.16", "O2 | -0.08 -1.84 -0.18 | 0.02 -0.06 -0.04 | 0.02 0.00 | -1.12 -1.16", "O3 | -1.64 0.86 -0.18 | -0.04 0.05 -0.04 | 0.02 0.00 | -1.12 -1.16", "O4 | -0.06 -0.03 2.02 | 0.01 0.01 0.07 | 0.05 0.00 | -1.21 -1.23", "O5 | -0.04 -0.02 -2.07 | -0.02 -0.01 -0.06 | 0.01 0.00 | -1.23 -1.24", "Zn1 | 1.63 0.95 -2.47 | 0.01 0.01 0.14 | 0.01 0.00 | 1.31 1.31", "Zn2 | 1.68 -2.92 0.40 | -0.03 0.02 -0.01 | 0.00 0.00 | 1.32 1.32", "Zn3 | 3.37 -0.12 0.42 | -0.09 0.05 -0.03 | 0.00 0.00 | 1.32 1.32", "Zn4 | 1.58 2.99 0.43 | 0.00 -0.10 -0.03 | 0.00 0.00 | 1.32 1.32"]}, "curves_in_HSE06": {"columns": "x | Q in u½Å | the cell's energy in eV above its own minimum, of Os_Zn(+3) | of Os_Zn(+2). Brackets mark a point that the curve leaves out, as one charge's electrons are changing their state there or before it, and a dash one that wasn't obtained.", "points": ["-1.94 | -4.54 | 2.610 | –", "-1.44 | -3.38 | 1.410 | (3.293)", "-0.96 | -2.25 | 0.609 | (2.347)", "-0.47 | -1.11 | 0.145 | 1.424", "0.00 | 0.00 | 0.000 | 0.668", "0.25 | 0.59 | 0.039 | 0.378", "0.50 | 1.17 | 0.156 | 0.170", "0.75 | 1.76 | 0.349 | 0.043", "1.00 | 2.35 | 0.617 | 0.000", "1.45 | 3.41 | (1.178) | 0.146", "1.91 | 4.49 | – | 0.616", "2.35 | 5.52 | – | 1.426", "2.78 | 6.54 | – | 2.642"]}, "host_crystal": {"primitive_cell_Å": ["3.2354 0.0000 0.0000", "-1.6177 2.8020 0.0000", "0.0000 0.0000 5.2115"], "supercell_matrix": [[2, 4, -1], [1, -3, -1], [-4, -3, -1]], "nearest_image_Å": 12.4, "means_over_directions_in_r²SCAN": {"optical_permittivity": 4.36, "static_permittivity": 9.08, "mean_longitudinal_optical_phonon_meV": 70}, "masses_of_one_band_and_valley_in_HSE06": {"electron": {"density_of_states": 0.25, "harmonic_mean": 0.25}, "hole": {"density_of_states": 1.7, "harmonic_mean": 0.7}}}, "notes_on_the_results": {"notes_with_values_in_HSE06_unless_they_name_another_method": ["In r²SCAN the carrier changes its orbital on the defect between the minima. The curves keep to one orbital, so barriers beyond that change are less sure."]}, "run_times": ["HSE06 relaxation and search for lower electronic states in our DFT code, 3 runs (140 atoms): 30 to 33 s each on one H100.", "HSE06 in our DFT code: both charges' relaxations, the points of both curves, and the searches for lower electronic states (140 atoms): 247 s on one H100.", "HSE06 relaxation of the perfect supercell, and band edges in the primitive cell, in our DFT code (140 atoms): 13 s on one H200.", "HSE06 electron–phonon couplings with the band edges in our DFT code (140 atoms): 123 s on one H100.", "DD-r²SCAN in our DFT code: both charges' relaxations, the points of both curves, and the searches for lower electronic states (140 atoms): 442 s on one H100.", "DD-r²SCAN relaxation of the perfect supercell, and band edges in the primitive cell, in our DFT code (140 atoms): 17 s on one H200.", "HISS in our DFT code: both charges' relaxations, the points of both curves, and the searches for lower electronic states (140 atoms): 365 s on one H100.", "HISS relaxation of the perfect supercell, and band edges in the primitive cell, in our DFT code (140 atoms): 26 s on one H200.", "r²SCAN in our DFT code: both charges' relaxations, the points of both curves, and the searches for lower electronic states (140 atoms): 1,208 s on 32 vCPUs (AMD EPYC 9755).", "r²SCAN relaxation of the perfect supercell, and band edges in the primitive cell, in our DFT code (140 atoms): 12 s on 32 vCPUs (AMD EPYC)."]}